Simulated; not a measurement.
{"formula": "ScRu2Sb", "space_group": "Fm-3m", "property": "optical response and colour of a metal", "method": {"name": "r²SCAN", "program": "dft", "known_error": "In our tests on 21 metals, its reflectance near 633 nm missed the measured one by 4 percentage points in the median, but by 19 to 28 in copper, TiN and AuAl₂, and in an earlier test by 38 in VN."}, "notes": ["The spectrum is that of independent particles, without local fields or spin–orbit coupling. The free electrons' damping isn't calculated, but taken as 0.1 eV. The transitions between bands are smeared by 0.1 eV, and their lifetimes, which would smooth peaks and dips, are left out.", "A reflectance is a flat surface's at normal incidence, and the colour is that of its mirror reflection in daylight. They and ε are means over polarisations. The film is free-standing and has that mean ε, and the sunlight is AM1.5G. The sphere is far smaller than the wavelength, and a value for a range is a mean over photon energy. The dip is the lowest clear local minimum from 390 to 750 nm, and its place is only rough."], "caution": "Some of these results are doubtful; see the notes after them.", "structure": {"cell": {"a": 6.345}, "sites": [["Sc", "4a", 0, 0, 0], ["Ru", "8c", 0.25, 0.25, 0.25], ["Sb", "4b", 0.5, 0.5, 0.5]], "relaxed_in": "r²SCAN", "starting_structure": "a calculated one from the Materials Project"}, "values": {"unscreened_plasma_energy_of_free_electrons_eV": null, "lowest_plasmon_eV": null, "interband_onset_eV": null, "reflectance_percent": {"450 nm": 44, "550 nm": 56, "633 nm": 54, "650 nm": 53}, "permittivity_at_633_nm": {"ε1": 20, "ε2": 26}, "dip_in_reflectance": {"wavelength_nm": 480, "reflectance_percent": 40}, "interband_ε2": {"0.5 eV": 9.6, "0.75 eV": 8.8, "1 eV": 9.0, "1.25 eV": 12, "1.5 eV": 18, "2 eV": 27, "3 eV": 23, "5 eV": 14}, "colour_CIELAB": {"L*": 78, "a*": -3, "b*": 10, "C*": 11}, "sunlight_absorbed_by_an_opaque_piece_percent": 50, "daylight_through_a_10_nm_film_percent": 17, "absorption_of_a_small_sphere_in_water_um2_per_um3": {"400 to 700 nm": 8.1, "700 to 1350 nm": 1.8}, "mean_interband_ε2_from_800_to_2500_nm": 11}, "ground_state": {"method": "r²SCAN", "program": "dft", "energy_above_hull_meV_per_atom": 0, "magnetic_order": "none"}, "notes_on_the_results": {"notes": ["In this method it is a semimetal, whose few free carriers depend on how the Fermi level is smeared. Their plasma energy comes out about 0.9 eV, which is too rough to count as a value, and the plasmon gets none either.", "Up to 8 eV, the mean ε₂ of the transitions between bands has local peaks of 29 at 2.2 eV, 27 at 3.1 eV and 28 at 4.4 eV. It is already over 1 at 0.3 eV, the lowest energy that is looked at, so no onset is given.", "Between 0.5 and 5 eV, a small sphere of it in water absorbs with its most prominent peak at 3.49 eV, where its cross-section for each volume is 32 μm² per μm³ and ε is −0.10 + 11i. The sphere's plasmon needs ε₁ near −3.5 and a small ε₂.", "The remaining notes are on the crystal's structure and ground state.", "The ground state's bands, in r²SCAN, touch or overlap only slightly, and that functional can close a real gap."]}, "run_times": {"this_property": ["r²SCAN single point with independent-particle optics (4 atoms, 1,024 k-points, 35 empty bands): 3.7 min on 4 vCPUs (AMD EPYC)."]}}